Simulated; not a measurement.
{"formula": "CsGaSnTe3", "space_group": "Cmcm", "property": "relaxed structure and formation energy", "method": {"name": "r²SCAN+rVV10", "program": "dft"}, "notes": ["A learned potential took the relaxation's first steps, and DFT finished it. No distortion of lower symmetry was looked for, except any that an order of spins or orbitals brings, so the crystal may be unstable against one.", "The values with spin–orbit coupling rest on a further run, with no atom moved. All the others leave it out.", "The hull is built from a list of measured and predicted phases of these elements, in the same method. Most of those were relaxed by a learned potential and then loosely by DFT, which in a few left the potential's cell as it was.", "The states at the Fermi level are averaged over about 0.1 eV.", "A label such as Te1 counts that element's sites, in the structure's order.", "The formation energy is relative to bcc Cs, α-Ga, grey Sn and trigonal Te.", "Our list of phases has no other structure of this formula, so none was compared."], "structure": {"cell": {"a": 4.457, "b": 16.678, "c": 11.849}, "sites": [["Cs", "4c", 0, 0.2616, 0.25], ["Ga", "4c", 0, 0.5475, 0.25], ["Sn", "4a", 0, 0, 0], ["Te", "4c", 0, 0.9499, 0.25], ["Te", "8f", 0, 0.3729, 0.5608]], "relaxed_in": "r²SCAN+rVV10", "before_relaxation": {"source": "a calculated one from the Open Quantum Materials Database", "space_group": "Cmcm", "cell": {"a": 4.536, "b": 17.092, "c": 12.054}, "sites": [["Cs", "4c", 0, 0.2592, 0.25], ["Ga", "4c", 0, 0.5451, 0.25], ["Sn", "4a", 0, 0, 0], ["Te", "4c", 0, 0.9491, 0.25], ["Te", "8f", 0, 0.3756, 0.5627]]}}, "values": {"formation_energy_eV_per_atom": -0.661, "energy_above_hull_meV_per_atom": 30, "cohesive_energy_eV_per_atom": 3.13, "band_gap_eV": 0.0, "states_at_fermi_level_per_eV_per_atom": 0.06, "unenhanced_sommerfeld_coefficient_mJ_per_K2_per_mol_of_atoms": 0.13, "density_g_per_cm3": 5.31, "volume_Å3_per_atom": 36.7, "magnetic_order": "none", "formation_energy_with_spin_orbit_eV_per_atom": -0.653, "band_gap_with_spin_orbit_eV": 0.0, "states_at_fermi_level_with_spin_orbit_per_eV_per_atom": 0.06, "dimensions_of_bonding": 3, "is_polar": false, "nearest_neighbours_Å": {"Ga–Te": 2.61, "Sn–Te": 3.08, "Cs–Te": 3.85}, "neighbours": {"Cs": "8 Te (2 at 3.85, 4 at 3.88 and 2 at 4.12 Å)", "Ga": "4 Te (2 at 2.61 and 2 at 2.76 Å) [GaTe₄ tetrahedron, angles 107 to 119°]", "Sn": "6 Te (2 at 3.08 and 4 at 3.16 Å) [SnTe₆ octahedron]", "Te1": "2 Ga at 2.76 Å (108° apart), 2 Sn at 3.08 Å and 2 Cs at 3.85 Å", "Te2": "1 Ga at 2.61 Å, 2 Sn at 3.16 Å and 3 Cs (2 at 3.88 and 1 at 4.12 Å)"}, "shortest_distances_of_other_pairs_Å": {"Ga–Sn": 3.79}, "lowest_mixture_of_other_formulas": [{"formula": "CsGaTe2", "space_group": "C2/c", "share_of_atoms": 0.667, "formation_energy_eV_per_atom": -0.895, "structure_is_from": "the Materials Project"}, {"formula": "SnTe", "space_group": "Fm-3m", "share_of_atoms": 0.333, "formation_energy_eV_per_atom": -0.283, "structure_is_from": "the Materials Project"}], "energy_above_that_mixture_meV_per_atom": 30}, "notes_on_the_results": {"notes": ["Through its 4 Te, Ga shares edges with 4 Sn, and corners with 2 Ga (Ga–Te–Ga 108°). Through its 6 Te, Sn shares edges with 4 Ga and 2 Sn, and corners with 2 Sn (Sn–Te–Sn 148°). That count leaves out Cs.", "No moments survive from a start with parallel spins.", "It has no gap, as the valence and conduction bands overlap, by at least 0.34 eV.", "With spin–orbit coupling it has no gap, as the valence and conduction bands overlap by at least 0.32 eV. Without it there is none, as they overlap by at least 0.34 eV. The two overlaps come from different k-points, so a change in them needn't all be the coupling's."], "on_the_method": {"known_error": "On compounds with a large volume per atom in our tests, it missed measured formation enthalpies by 0.06 eV per atom and volumes by 1.7% on average. Its competing phases and elements may have used any of our builds. Put on one zero, their energies agreed within 0.13 meV per atom in nine of ten, but about one magnetic run in fifty ended in another state."}}, "run_times": {"relaxation_and_ground_state": ["The learned potential PET-MAD, first guess at the structure, which DFT may not use (12 atoms): 10 s on 4 vCPUs (AMD EPYC).", "r²SCAN+rVV10 single point, 2 runs (12 atoms): 17 s (24 k-points, spin-polarised) and 18 s (96 k-points, light settings) on 4 vCPUs.", "r²SCAN+rVV10 single point (12 atoms, 96 k-points, spin-polarised, light settings): 13 s on 16 vCPUs (Intel Xeon).", "r²SCAN+rVV10 relaxation, 2 runs (12 atoms): 31 s (96 k-points, 8 steps) and 54 s (240 k-points, 6 steps) on 16 vCPUs (Intel Xeon).", "r²SCAN+rVV10 single point with band energies, 3 runs (12 atoms, 120 k-points): from 8 s (bands at 11 k-points) to 25 s (bands at 118 k-points) on 16 vCPUs (Intel Xeon), summing to 45 s.", "r²SCAN+rVV10 single point with density of states (12 atoms, 81 k-points, 648-point k-mesh for the density of states): 19 s on 16 vCPUs (Intel Xeon).", "r²SCAN+rVV10+SOC single point with density of states (12 atoms, 81 k-points, 648-point k-mesh for the density of states): 1.7 min on 16 vCPUs (Intel Xeon).", "r²SCAN+rVV10+SOC single point with band energies (12 atoms, 81 k-points, bands at 12 k-points): 31 s on 16 vCPUs (Intel Xeon).", "Together these used 82 vCPU-minutes."]}}